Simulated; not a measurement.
{"formula": "H2BOF3", "space_group": "P2_1/c", "property": "orbital make-up of the electronic states", "method": {"name": "r²SCAN+rVV10, with Löwdin's projections of the states", "program": "our DFT code", "known_error": "In our tests on 61 crystals, our DFT code and VASP agreed within 0.05 eV on a centre and 1 point on a share nine times in ten, but another choice of orbitals often changes a share by 10 to 60% of itself, and typically moves a centre by 0.1 eV, or by 0.3 for an early metal's d and 0.7 for a metal's p."}, "notes": ["Our DFT code projects the states on free atoms' orbitals, made orthogonal by Löwdin's method, and our own script averages over energy, so counts and shares are approximate.", "A shell's centre is the mean energy of the middle 80% of its filled states, over all its element's atoms, and its marks are the means around their 10% and 90% points. Its count includes its share of the bonds, so a formally empty shell has one too.", "What a shell has below the lowest energy that is counted, as in the 2s bands of N, O and F, is left out, so its count can be short.", "Energies are from the valence-band top, and states are counted down to −12 eV. A shell may have gaps between its marks, so its centre is a mean and needn't be a level. Weight in a distant band can pull a mark far out, and the centre too.", "The shares of the highest filled and the lowest empty state are means over any states that are degenerate with them. Those within 0.3 eV can differ, since a flatter band nearby can outweigh that state.", "The remaining notes are on the crystal's structure and ground state.", "In a crystal of molecules, the gap in r²SCAN+rVV10 was typically 35 to 45% narrower than by G₀W₀ in our tests."], "caution": "Some of these results are doubtful; see the notes after them.", "structure": {"cell": {"a": 4.602, "b": 7.688, "c": 8.165, "beta": 116.65}, "sites": [["H", "4e", 0.0009, 0.1535, 0.3238], ["H", "4e", 0.3245, 0.5393, 0.2668], ["B", "4e", 0.3906, 0.7031, 0.8762], ["O", "4e", 0.199, 0.632, 0.2899], ["F", "4e", 0.2151, 0.611, 0.9454], ["F", "4e", 0.311, 0.24, 0.9905], ["F", "4e", 0.4248, 0.608, 0.7401]], "relaxed_in": "r²SCAN+rVV10", "starting_structure": "a calculated one from the Materials Project"}, "values": {"filled_shells": {"H 1s": {"electrons_per_atom": 0.4, "centre_eV": -6.31, "lower_mark_eV": -7.1, "upper_mark_eV": -3.6}, "B 2p": {"electrons_per_atom": 0.8, "centre_eV": -4.39, "lower_mark_eV": -6.3, "upper_mark_eV": -3.0}, "O 2p": {"electrons_per_atom": 4.9, "centre_eV": -3.65, "lower_mark_eV": -6.9, "upper_mark_eV": -0.2}, "F 2p": {"electrons_per_atom": 5.5, "centre_eV": -1.96, "lower_mark_eV": -4.9, "upper_mark_eV": -0.3}}, "shares_within_0.3_eV_of_the_valence_band_top_percent": {"F 2p": 70, "O 2p": 29, "the rest": 1}, "shares_within_0.3_eV_of_the_conduction_band_bottom_percent": {"H 1s": 45, "B 2p": 2, "O 2p": 2, "F 2p": 1, "the rest": 50}, "shares_of_the_highest_filled_state_percent": {"O 2p": 51, "F 2p": 48, "the rest": 1}, "shares_of_the_lowest_empty_state_percent": {"H 1s": 46, "O 2p": 2, "F 2p": 1, "the rest": 51}}, "ground_state": {"method": "r²SCAN+rVV10", "program": "our DFT code", "energy_above_hull_meV_per_atom": 0, "magnetic_order": "none"}, "notes_on_the_results": {"notes": ["The rest of the states lies in shells that aren't named, such as most elements' outer s, or in no orbital, as between the atoms. At the conduction-band bottom it is so large that the named shells are a poor description."]}, "run_times": {"this_property": ["Our DFT code, r²SCAN+rVV10 single point with density of states (28 atoms, 96 k-points, 768-point k-mesh for the density of states): 40 s on 16 vCPUs (AMD EPYC)."]}}